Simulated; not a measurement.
{"formula": "KMn(CO3)F", "space_group": "P-6c2", "property": "quasiparticle band gap", "method": {"name": "G₀W₀ from r²SCAN, without phonons or spin–orbit coupling, but for the values that name the coupling", "program": "VASP 6.6.1", "known_error": "In our tests on 16 magnetic insulators of 3d metals, G₀W₀ from r²SCAN missed the measured gap, mostly an optical one, by 0.35 eV on average and by 1.1 at worst, and was usually too narrow."}, "notes": ["The d orbitals of Mn are filled as in the ground state, but neither r²SCAN nor G₀W₀ has a U.", "Whether the gap is direct is judged in the zone of the magnetic cell, which is twice as large as the crystal's primitive cell and folds its bands.", "Excitations within a partly filled d shell can absorb light far below this gap.", "VASP gives the quasiparticle levels, in the ground state's magnetic order, and our own scripts extrapolate them in k-points and basis and interpolate them between k-points.", "The remaining notes are on the crystal's structure and ground state.", "r²SCAN+U can choose the wrong magnetic order, or give one to a crystal that really has none."], "values": {"band_gap_eV": 6.04, "gap_type": "indirect, but nearly direct", "least_direct_gap_eV": 6.12, "numerical_error_eV": 0.22, "band_gap_with_spin_orbit_eV": 6.04, "band_gap_in_r²SCAN_eV": 3.57, "quasiparticle_weight_at_valence_top": 0.77, "quasiparticle_weight_at_conduction_bottom": 0.87}, "structure": {"cell": {"a": 5.118, "c": 8.456}, "sites": [["K", "2a", 0, 0, 0], ["Mn", "2d", "1/3", "2/3", 0.25], ["C", "2f", "2/3", "1/3", 0.25], ["O", "6k", 0.3949, 0.1094, 0.25], ["F", "2c", "1/3", "2/3", 0]], "relaxed_in": "r²SCAN+U (U = 1.7 eV on Mn)", "starting_structure": "a calculated one from the Open Quantum Materials Database"}, "ground_state": {"method": "r²SCAN+U", "program": "our DFT code", "energy_above_hull_meV_per_atom": 0, "band_gap_eV": 4.19, "magnetic_order": "antiferromagnetic"}, "notes_on_the_results": {"notes": ["By their charge within the atoms' spheres, at the nearest k-points that were calculated, the states at the top are 68% Mn d, 13% O p and 11% F p, and those at the bottom 9% O s. At the bottom, most of the charge lies between the spheres. At the k-points that were calculated, the lowest empty level with 35% or more of its charge in d orbitals lies 1.31 eV above the bottom. It has 48% in them, with most on Mn. In r²SCAN that margin is 0.37 eV. In these runs r²SCAN's own gap is 3.57 eV. The electrons' permittivity ε∞, in the RPA on r²SCAN's orbitals, is 2.4 on the finest mesh. The quasiparticles' weights Z are 0.77 at the top and 0.87 at the bottom.", "Convergence: meshes of 8 and 12 k-points, with the screening and the empty bands cut off at 100 eV, put the two edge states 5.88 eV apart. Extrapolating the mesh changes that by −0.03 eV, and extrapolating the basis by +0.20 eV. These steps are numerical, and only their sum is G₀W₀'s gap. The basis's effect was found on a coarse mesh, in the chemical cell with parallel spins, with cutoffs of up to 400 eV, and carried to these states by a fit on their orbitals. The gap's numerical error is about ±0.22 eV, mostly from the basis.", "With spin–orbit coupling and the spins along c, the gap is 6.04 eV and the lowest empty d level lies 1.31 eV above the bottom. The shifts are those of like states in self-consistent r²SCAN+U, at the edges' k-points and others near them in energy. That run has a U of 4 eV, starts from the collinear filling of the d orbitals, and tries no other."]}, "run_times": {"this_property": ["Our DFT code, r²SCAN+U single point with band energies (28 atoms, 160 k-points, bands at 3 k-points, spin-polarised): 21 s on 16 vCPUs (AMD EPYC)."]}}